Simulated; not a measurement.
{"formula": "Fe(C3H6O)2(SCN)2", "space_group": "P-1", "property": "band gap and magnetic moments under pressure", "method": {"name": "r²SCAN+rVV10, from cells of slightly less and more volume with the shape and atoms relaxed, at 0 K", "program": "dft", "known_error": "In our tests of r²SCAN on nine mostly stiff crystals without moments, the gap's dE/d ln V was on average 1.0 eV from the measured one and its dE/dP 7 meV per GPa, though a soft crystal's error per GPa can be many times that, and those tests say nothing of a magnet's slopes."}, "notes": ["Its molecules, chains or layers are only weakly bound to one another, so the modulus, and any slope per GPa, is rough.", "The remaining notes are on the crystal's structure and ground state.", "Without a U, the gap in r²SCAN+rVV10 of a compound with moments on an open d shell can be several times too narrow.", "r²SCAN+rVV10 can choose the wrong magnetic order, or give one to a crystal that really has none."], "caution": "Some of these results are doubtful; see the notes after them.", "values": {"gap_slope_with_pressure_meV_per_GPa": -51.9, "gap_slope_with_log_volume_eV": 0.7, "least_direct_gap_slope_with_log_volume_eV": 0.73, "log_moment_slope_with_log_volume": -0.03, "hydrostatic_bulk_modulus_GPa": 13.5}, "structure": {"cell": {"a": 5.646, "b": 7.476, "c": 7.644, "alpha": 108.08, "beta": 100.25, "gamma": 96.9}, "sites": [["N", "2i", 0.24, 0.895, 0.8428], ["H", "2i", 0.0359, 0.5577, 0.7559], ["H", "2i", 0.1505, 0.6199, 0.4453], ["H", "2i", 0.1558, 0.3534, 0.6432], ["H", "2i", 0.3975, 0.5421, 0.1676], ["H", "2i", 0.406, 0.7295, 0.0651], ["H", "2i", 0.4795, 0.7825, 0.3141], ["Fe", "1a", 0, 0, 0], ["C", "2i", -0.0081, 0.4027, 0.6805], ["C", "2i", 0.103, 0.6916, 0.1941], ["C", "2i", 0.3613, 0.6854, 0.1798], ["C", "2i", 0.4136, 0.8583, 0.7847], ["O", "2i", 0.0322, 0.2313, 0.893], ["S", "2i", 0.3421, 0.1925, 0.2914]], "relaxed_in": "r²SCAN+rVV10", "starting_structure": "a measured one from the Crystallography Open Database"}, "ground_state": {"method": "r²SCAN+rVV10", "program": "dft", "energy_above_hull_meV_per_atom": 219, "band_gap_eV": 0.74, "magnetic_order": "ferromagnetic", "kind_of_order_is_decided_in_this_method": false}, "notes_on_the_results": {"notes": ["With 2% less and more volume (steps of 0.02 in ln V), and the shape and atoms relaxed, in the same magnetic order, the pressure changes by +0.29 and −0.25 GPa, which is a bulk modulus of 13.5 GPa. Each 1% of volume changes a by 0.14%, b by 0.41% and c by 0.40%, and the angles too.", "The r²SCAN+rVV10 gap changes by −15 meV when squeezed and by +13 meV when stretched, so dE/d ln V is 0.70 eV and dE/dP is −51.9 meV per GPa.", "The least direct gap changes by −15 meV when squeezed and by +14 meV when stretched, so its dE/d ln V is 0.73 eV and its dE/dP is −54.5 meV per GPa.", "The integral of the spin density's size, which is 0.15 μB per atom, changes by +0.06% when squeezed and by −0.05% when stretched, so d ln m/d ln V is −0.03. The net moment doesn't change.", "A slope of under 1 eV in the volume is within the method's error, so even its sign is unsure.", "The remaining notes are on the crystal's structure and ground state.", "Its volume ends 5% smaller than in the measured structure from which it began. The calculation leaves out thermal and zero-point expansion.", "The magnetic order is undecided, since the lowest states are too close to rank with confidence."]}, "run_times": {"this_property": ["r²SCAN+rVV10 relaxation in a fixed cell, 11 runs (27 atoms, 140 k-points, spin-polarised): from 31 s (1 step) to 2.2 min (6 steps) on 16 vCPUs (AMD EPYC), summing to 14 min.", "r²SCAN+rVV10 single point with band energies, 3 runs (27 atoms, 140 k-points, spin-polarised): from 26 s (bands at 70 k-points) to 51 s (bands at 68 k-points) on 16 vCPUs (AMD EPYC), summing to 1.8 min.", "Together these used 4.3 vCPU-hours."]}}